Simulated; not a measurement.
{"material": "amorphous Ta₆₁Ti₂₈Hf₁₁ oxide", "nominal_atomic_percent": {"Hf": 3.33, "O": 69.74, "Ta": 18.46, "Ti": 8.47}, "how_its_cells_were_made": "The learned potential PET-MAD-S 1.6 cooled 6 melts of about 98 atoms (starting temperature 3900 to 4500 K) at 85 to 99 K/ps, with its pressure corrected to DFT's, to 45% of their starting temperature, and then to 300 K in a few ps. VASP, in r²SCAN+rVV10 without spin, then relaxed each glass's atoms and volume at 0 K. Springs kept the hot anions from pairing. So fast a quench leaves more disorder than a real glass has, and the composition may really crystallise or unmix.", "cell": "Number 3 of 6. One cell's values scatter about the glass's.", "atoms_in_the_cell": {"Hf": 3, "O": 67, "Ta": 18, "Ti": 8}, "structure": {"method": "A learned potential's quench, last relaxed in r²SCAN+rVV10 by our DFT code.", "cubic_cell_side_angstrom": 10.941, "positions_angstrom": {"Hf": [[6.92, 1.71, 9.72], [6.69, 0.21, 2.04], [0.02, 8.79, 4.65]], "O": [[0.21, 4.6, 5.32], [7.91, 9.54, 1.24], [2.35, 5.39, 6.88], [4.9, 6.58, 8.27], [1.17, 8.32, 0.82], [6.36, 9.66, 8.66], [6.19, 0.1, 0.06], [10.56, 8.29, 6.77], [8.64, 3.61, 6.82], [7.94, 1.64, 2.12], [9.32, 3.95, 1.77], [3.02, 6.99, 10.48], [1.47, 9.52, 3.33], [5.97, 7.95, 10.76], [10.45, 1.91, 0.56], [8.02, 8.71, 7.1], [6.51, 10.82, 5.78], [4.86, 0.5, 2.68], [4.66, 9.3, 7.13], [6.17, 3.86, 8.63], [0.8, 2.72, 2.51], [10.32, 0.32, 2.59], [0.99, 7.09, 4.61], [10.71, 10.4, 10.91], [7.1, 1.12, 7.83], [2.38, 7.98, 7.95], [0.57, 1.7, 6.04], [1.98, 0.3, 1.51], [7.29, 6.79, 8.34], [6.02, 5.71, 4.24], [10.6, 6.07, 0.21], [4.04, 9.08, 4.07], [2.47, 2.55, 7.49], [10.68, 10.77, 8.31], [3.83, 9.15, 1.41], [2.72, 4.27, 4.17], [9.69, 5.87, 8.13], [9.58, 10.36, 5.28], [6.21, 7.92, 2.6], [3.75, 6.33, 5.02], [3.52, 4.19, 8.96], [8.27, 6.58, 1.75], [1.4, 3.94, 10.9], [10.1, 8.69, 2.61], [6.2, 8.01, 5.55], [8.67, 8.38, 9.83], [2.74, 0.67, 4.44], [8.38, 0.17, 9.97], [8.73, 7.96, 4.51], [1.27, 9.96, 5.91], [5.26, 5.42, 0.14], [5.15, 3.57, 2.91], [3.43, 2.68, 0.91], [4.91, 3.71, 6.16], [2.37, 10.75, 7.91], [9.47, 2.55, 4.32], [0.12, 8.15, 9.17], [7.41, 9.95, 3.54], [1.18, 1.8, 9.75], [4.04, 6.56, 2.42], [1.36, 5.65, 9.13], [4.93, 1.51, 8.86], [10.87, 3.54, 7.99], [8.89, 2.53, 9.47], [4.22, 1.23, 6.48], [6.2, 2.84, 0.35], [8.04, 5.03, 10.09]], "Ta": [[7.94, 9.63, 5.39], [9.76, 2.13, 2.46], [7.18, 9.4, 10.36], [8.17, 8.2, 2.66], [6.23, 5.52, 9.4], [4.6, 4.48, 4.49], [1.55, 2.25, 0.9], [9.29, 7.66, 8.18], [1.04, 9.38, 7.77], [0.44, 9.89, 1.67], [10.29, 3.13, 5.88], [3.3, 10.44, 3.01], [10.18, 0.88, 9.81], [1.62, 3.65, 9.03], [4.33, 7.49, 0.83], [2.25, 0.84, 6.28], [5.05, 7.41, 4.06], [5.53, 0.13, 7.37]], "Ti": [[9.06, 5.32, 0.74], [1.86, 5.6, 5.13], [5.97, 8.07, 7.39], [9.12, 4.11, 8.44], [4.91, 3.7, 1.12], [2.94, 6.32, 8.31], [4.34, 2.91, 7.76], [0.98, 7.08, 10.47]]}}, "density": {"method": "The volume that VASP's r²SCAN+rVV10 gave after the learned potential's quench.", "known_error": "It was 4% from the measured density (root mean square) in 45 oxide glasses and dense films.", "g_per_cm3": 6.65}, "thermal_conductivity": {"method": "Calculated by the harmonic theory of Allen and Feldman, in r²SCAN+rVV10 without spin, by our plane-wave PAW DFT code. That relaxed the cell's atoms again at its volume, to 0.003 eV/Å, and found its force constants by perturbation theory, at 500 eV and Γ. They were interpolated to 4×4×4 wavevectors, with the long-ranged forces of the Born charges. A mode's diffusivity sums its couplings to the others by the heat flux, and we gave that sum's delta function a Gaussian's standard deviation of 1.2 meV, which is four spacings of the lower half of the modes. The modes have Bose–Einstein statistics, and the structure is frozen at every temperature. Anharmonicity, the long free paths of sound waves, any electrons' heat and a film's interfaces are left out.", "known_error": "It usually reads low, and it failed its check on films. For about 55 bulk oxide glasses at room temperature, it gave a median 0.8 of the measured value, and 0.65 to 1.1 for eight in ten. About a quarter of those were measured as diffusivities, which we multiplied by our own heat capacities. For 19 oxide and nitride films the median was 0.8 too, but that range was 0.5 to 1.6, and it predicted the changes between one laboratory's films no better than assuming none. In–Zn and In–Ga–Zn oxides read 0.45 to 0.75, and no oxide of Hf or Zr could be checked. Other temperatures are nearly unchecked, and the cold values can be much lower still, as Si₃N₄'s was at 100 K.", "at_300_k_w_per_m_k": 0.669, "along_x_y_and_z_at_300_k_w_per_m_k": [0.671, 0.665, 0.671], "by_temperature_w_per_m_k": {"100 K": 0.334, "150 K": 0.457, "200 K": 0.549, "250 K": 0.618, "300 K": 0.669, "400 K": 0.737, "500 K": 0.776, "600 K": 0.801}}, "dielectric_response": {"method": "Perturbation theory in r²SCAN+rVV10 by our DFT code, on a shifted 2×2×2 mesh, with the ions' part from the harmonic modes at Γ. One soft mode can dominate that part in a cell.", "known_error": "These weren't themselves checked against measurements. In 356 oxide cells both constants were a median 2% above those of a method in VASP, whose static constant erred by about 25% against measured oxides. That one was 1.6 to 1.8 times too high for five of nine films with much La or Zr, and only 0.4 to 0.6 of the four highest measured constants, those of Nb₂O₅, SrTa₂O₆, LaLuO₃ and a bismuth borate.", "electronic_dielectric_constant": 4.41, "static_dielectric_constant": 19.0, "mean_born_charges_e": {"Hf": 5.32, "O": -2.52, "Ta": 6.29, "Ti": 4.97}}, "run_times": ["r²SCAN+rVV10 relaxation, perturbation theory with a field and Allen–Feldman sums in our DFT code (96 atoms): 397 s on 16 vCPUs (AMD EPYC)."]}